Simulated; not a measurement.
{"formula": "CsPuCl5", "space_group": "Immm", "property": "magnetic ordering temperature, exchange couplings and magnons", "method": {"name": "r²SCAN+U (U = 1 eV on Pu) fit to collinear orders' energies, with a classical Monte Carlo", "program": "The DFT code and UppASD 6.0.2", "known_error": "Our tests had too few crystals with such spins to give its error."}, "notes": ["These values belong to the calculated collinear order, which may well not be the real one, and another order would have others.", "The couplings are from the energies of collinear orders, with the relaxed crystal held. 14 runs were made, in cells of up to 28 atoms. The k-meshes have 9 to 18 points.", "The Curie–Weiss temperature is much rougher than an ordering temperature, and can have the wrong sign where couplings compete.", "With the same couplings, quantum spins S would have mean-field and Curie–Weiss temperatures (S + 1)/S times as large as these classical ones.", "With a U the couplings and magnons may still be too strong. Classical spins order too low, which can hide that in the temperature.", "The remaining notes are on the crystal's structure and ground state.", "With spin–orbit coupling a gap in r²SCAN+U is usually too narrow, so it needn't be nearer the real one than the gap without.", "r²SCAN+U can choose the wrong magnetic order, or give one to a crystal that really has none."], "caution": "Some of these results are doubtful; see the notes after them.", "structure": {"cell": {"a": 5.483, "b": 7.64, "c": 11.568}, "sites": [["Cs", "2a", 0, 0, 0], ["Pu", "2c", 0.5, 0.5, 0], ["Cl", "2d", 0.5, 0, 0.5], ["Cl", "8l", 0, 0.247, 0.3513]], "relaxed_in": "r²SCAN+U (U = 1 eV on Pu)", "starting_structure": "a calculated one from the Alexandria database"}, "values": {"curie_temperature_K": null}, "ground_state": {"method": "r²SCAN+U", "program": "dft", "energy_above_hull_meV_per_atom": 41, "magnetic_order": "ferromagnetic", "kind_of_order_is_decided_in_this_method": false}, "notes_on_the_results": {"notes": ["Because of the f moments of Pu, none of the figures below is given as a value.", "They are fitted to E = −Σ J e·e over pairs of unit vectors, so a positive J favours parallel spins. There are 5 couplings, out to 9.4 Å, which take in those of longer bonds. Of the couplings, 1 is too small to tell from none, and taken as none. The fit misses the energies by 0.02 meV per spin, where those energies span 1.4 meV per spin. So large a misfit could hide weak couplings that matter, so the results are rough. The spins are Pu 4.0 μB, by the orders' net moments. Spin–orbit coupling is left out, and the functional describes the f moments of Pu badly, so what follows may be far from the truth.", "The chief couplings in meV, each with the first atom's number of such neighbours: Pu–Pu +0.52 (2 at 5.48 Å), +0.05 (8 at 7.45 Å), +0.07 (2 at 7.64 Å).", "All of one atom's couplings add up to: Pu +1.55 meV.", "In the model this order is stable against every small turn, so no spiral, canting or other order lies lower.", "In a classical Monte Carlo (UppASD) it orders at 3.9 K, against 6.0 K in mean field. The Curie–Weiss temperature is +6.0 K for these classical spins.", "Magnons, by UppASD's linear spin-wave theory without anisotropy: their band is 1.4 meV wide, and the stiffness D of ħω = Dq² is 4.5 meV Å², the geometric mean of three principal values that run from 3.2 to 8.5. That is an exchange stiffness A of 0.03 pJ/m.", "The remaining notes are on the crystal's structure and ground state.", "The crystal's relaxation moved far from the starting structure.", "The crystal's relaxation began in space group C2/c with 14 atoms in the primitive cell, and ended within 0.03 Å of the higher symmetry of space group Immm.", "The ground state's moments on plutonium are the spins alone, without the orbital moments that spin–orbit coupling brings. The real moments on plutonium, and their order, may be quite different, or they may vanish.", "The magnetic order is undecided, since the lowest states are too close to rank with confidence."]}, "run_times": {"this_property": ["r²SCAN+U single point, 2 runs (14 atoms, 18 k-points, spin-polarised): 96 s to 1.7 min each on 4 vCPUs (Intel Xeon).", "r²SCAN+U single point, 12 runs (28 atoms, spin-polarised): from 31 s to 66 s (both of those: 12 k-points) on 16 vCPUs (Intel Xeon), summing to 9.7 min.", "UppASD, classical Heisenberg Monte Carlo temperature scan with the model's ground state and spin waves (2 spins and 12 couplings per cell, supercells of some thousands of spins): 21 s on 16 vCPUs (AMD EPYC).", "Together these used 2.9 vCPU-hours."]}}